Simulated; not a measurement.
{"formula": "Ce2ZrSe5", "space_group": "Pnma", "property": "band gap and magnetic moments under pressure", "method": {"name": "r²SCAN, from cells of slightly less and more volume with the shape and atoms relaxed, at 0 K", "program": "dft", "known_error": "In our tests of r²SCAN on nine mostly stiff crystals without moments, the gap's dE/d ln V was on average 1.0 eV from the measured one and its dE/dP 7 meV per GPa, though a soft crystal's error per GPa can be many times that, and those tests say nothing of a magnet's slopes."}, "notes": ["The remaining notes are on the crystal's structure and ground state.", "r²SCAN leaves the 4f electron of trivalent Ce at the Fermi level, which can make an insulator a metal. A partly filled 4f shell has several states in r²SCAN, and a calculation can end in one that is up to 0.1 eV per atom above the lowest.", "Beside the open 4f shell of trivalent Ce, Eu or Yb, the gap in r²SCAN usually opens at the 4f levels, and was 4 to 8 times too narrow in our tests on five oxides.", "r²SCAN can choose the wrong magnetic order, or give one to a crystal that really has none."], "caution": "Some of these results are doubtful; see the notes after them.", "structure": {"cell": {"a": 12.179, "b": 8.417, "c": 7.762}, "sites": [["Ce", "8d", 0.1763, 0.0011, 0.0364], ["Zr", "4c", 0.4919, 0.25, 0.0774], ["Se", "4c", 0.207, 0.25, 0.3231], ["Se", "4c", 0.3153, 0.25, 0.8457], ["Se", "4c", 0.4948, 0.25, 0.4463], ["Se", "8d", 0.0837, 0.0369, 0.6678]], "relaxed_in": "r²SCAN", "starting_structure": "a calculated one from the Materials Project"}, "values": {"gap_slope_with_pressure_meV_per_GPa": -42.6, "gap_slope_with_log_volume_eV": 2.74, "least_direct_gap_slope_with_log_volume_eV": 2.74, "log_moment_slope_with_log_volume": 0.12, "hydrostatic_bulk_modulus_GPa": 64.3}, "ground_state": {"method": "r²SCAN", "program": "dft", "energy_above_hull_meV_per_atom": 0, "band_gap_eV": 0.56, "magnetic_order": "ferromagnetic", "kind_of_order_is_decided_in_this_method": false}, "notes_on_the_results": {"notes": ["With 2% less and more volume (steps of 0.02 in ln V), and the shape and atoms relaxed, in the same magnetic order, the pressure changes by +1.33 and −1.24 GPa, which is a bulk modulus of 64.3 GPa. Each 1% of volume changes a by 0.51%, b by 0.11% and c by 0.38%.", "The r²SCAN gap changes by −55 meV when squeezed and by +55 meV when stretched, so dE/d ln V is 2.74 eV and dE/dP is −42.6 meV per GPa.", "The gap stays direct, so the least direct gap has nearly the same slope.", "The integral of the spin density's size, which is 0.28 μB per atom, changes by −0.24% when squeezed and by +0.25% when stretched, so d ln m/d ln V is 0.12. The net moment doesn't change.", "Its elastic constants didn't settle whether the structure is mechanically stable, and these results are for it with its symmetry kept.", "The remaining notes are on the crystal's structure and ground state.", "The magnetic order is undecided, since the lowest states are too close to rank with confidence.", "The gap depends on the order: in r²SCAN and on the same k-points, another state, with opposed spins and no net moment, has a gap that is 0.14 eV wider."]}, "run_times": {"this_property": ["r²SCAN relaxation in a fixed cell, with its SCF unconverged, 4 runs (32 atoms, 75 k-points, spin-polarised): 9.6 to 20 min each on 16 vCPUs (Intel Xeon), summing to 55 min.", "r²SCAN relaxation in a fixed cell, 4 runs (32 atoms, 75 k-points, spin-polarised): from 39 min (3 steps) to 76 min (6 steps) on 32 vCPUs (Intel Xeon), summing to 4.0 h.", "r²SCAN relaxation in a fixed cell, 2 runs (32 atoms, 75 k-points, spin-polarised, 3 steps): 18 to 26 min each on 16 vCPUs (Intel Xeon).", "r²SCAN single point with band energies, 3 runs (32 atoms, 75 k-points, bands at 19 k-points, spin-polarised): 16 to 24 min each on 32 vCPUs (Intel Xeon), summing to 56 min.", "r²SCAN single point with band energies, with its SCF unconverged, 2 runs (32 atoms, 75 k-points, bands at 19 k-points, spin-polarised): 15 to 25 min each on 16 vCPUs (Intel Xeon).", "Together these used 194 vCPU-hours."]}}